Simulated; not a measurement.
{"formula": "LaAu4Sb", "space_group": "F-43m", "property": "Mössbauer parameters", "of": {"nucleus": "121Sb"}, "method": {"name": "r²SCAN", "program": "dft", "known_error": "In our tests its isomer shifts missed 16 measured ones by 0.5 mm/s on average, and its quadrupole couplings missed 83 measured ones of various elements, three of them Sb's, by 10% in the median."}, "notes": ["The parameters are for atoms at rest. Velocities are for the γ ray of 37.13 keV.", "The isomer shift is against InSb, from the density at the nucleus by a straight line that is fitted to the measured shifts of 16 sites. In our tests that line put InSb itself at +0.47 mm/s, and not at zero. How well it ranks similar crystals hasn't been tested.", "The values leave out spin–orbit coupling."], "values": {"sites": {"Sb": {"isomer_shift_mm_per_s": -3.21, "quadrupole_coupling_mm_per_s": 0}}}, "structure": {"cell": {"a": 8.052}, "sites": [["La", "4a", 0, 0, 0], ["Au", "16e", 0.6249, 0.6249, 0.6249], ["Sb", "4c", 0.25, 0.25, 0.25]], "relaxed_in": "r²SCAN", "starting_structure": "a calculated one from the Alexandria database"}, "ground_state": {"method": "r²SCAN", "program": "dft", "energy_above_hull_meV_per_atom": 107, "magnetic_order": "none"}, "notes_on_the_results": {"notes": ["By Löwdin's projections, Sb's valence shell holds 1.81 s and 3.71 p electrons. These counts move charge from anions to cations, so they compare only between sites with like neighbours, and to about 0.03 electron. In a few test crystals an s electron was worth about −19 mm/s of shift, and a p electron +1."]}, "run_times": {"this_property": ["r²SCAN single point with electric field gradients, 2 runs (6 atoms): 15 s (11×11×11 k-mesh) and 31 s (15×15×15 k-mesh) on 4 vCPUs (AMD EPYC).", "r²SCAN single point (6 atoms, 9×9×9 k-mesh): 14 s on 4 vCPUs (AMD EPYC).", "Together these used 4.0 vCPU-minutes."]}}